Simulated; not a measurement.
{"formula": "Ta4AlC3", "space_group": "P6_3/mmc", "property": "the optical frequencies, with the atoms that move in each", "method": {"name": "lattice dynamics at Γ, starting from the crystal as relaxed in BLYP", "program": "our DFT code", "run_in": "BLYP", "as_run": ["Our DFT code calculated the vibrations at Γ by perturbation theory in BLYP, for the relaxed crystal."], "in_general": "The harmonic frequencies at the zone centre of the primitive cell are calculated in the ground state's own method and magnetic order, for a metal or an insulator. They leave out the longitudinal shift, anharmonicity and the rest of the zone, so they can't show that a crystal is stable. Against 15 or more crystals' measurements, r²SCAN's and HSE06's highest frequency was typically 2 or 3% off, more if soft. Our DFT code gives the force constants, or VASP the forces on displaced atoms, from which our own scripts take them. The scripts impose the crystal's symmetry and the acoustic sum rule, and find the modes.", "caveats": ["Two forms have this group. This is β, with some Ta in trigonal prisms of C, and α is calculated apart."]}, "notes": ["Our DFT code calculated the vibrations at Γ by perturbation theory in BLYP, for the relaxed crystal."], "values": {"lowest_optical_vibration_at_Γ_in_cm⁻¹": 38, "highest_vibration_at_Γ_without_the_longitudinal_shift_in_cm⁻¹": 668}, "structure": {"cell": {"a": 3.139, "c": 24.869}, "sites": [["Ta", "4f", "1/3", "2/3", 0.0549], ["Ta", "4f", "1/3", "2/3", 0.6597], ["Al", "2c", "1/3", "2/3", 0.25], ["C", "2a", 0, 0, 0], ["C", "4e", 0, 0, 0.1109]], "relaxed_in": "BLYP", "starting_structure": "a calculated one from the Materials Project"}, "notes_on_the_results": {"notes": ["Optical vibrations at Γ in cm⁻¹, each with the element that has the largest share of its kinetic energy: 38 (×2, 95% Ta), 40 (×2, 92% Ta), 59 (95% Ta), 63 (×2, 97% Ta), 86 (×2, 96% Ta), 91 (92% Ta), 93 (×2, 99% Ta), 112 (×2, 98% Ta), 115 (×2, 100% Ta), 121 (98% Ta), 154 (96% Ta), 167 (×2, 94% Al), 167 (×2, 94% Al), 170 (99% Ta), 191 (99% Ta), 196 (100% Ta), 318 (93% Al), 321 (93% Al), 502 (95% C), 506 (95% C), 508 (×2, 96% C), 508 (×2, 96% C), 577 (×2, 98% C), 578 (×2, 98% C), 589 (×2, 97% C), 590 (×2, 97% C), 599 (98% C), 601 (98% C), 667 (100% C), 668 (100% C).", "Each element's frequency in cm⁻¹, if one of its atoms moved in every primitive cell, all in step, with the other atoms held, as a root mean square over sites and directions: Ta 133, Al 223 and C 564. That leaves out the forces between an atom and its own copies, the nearest 3.1 Å away, so an atom that moved alone could be far faster. The root mean square of all the frequencies at Γ, with the three acoustic ones as zero, is 366 cm⁻¹."]}, "run_times": {"this_calculation": ["Our DFT code, BLYP DFPT Γ-point phonons with their ground state (16 atoms, 512 k-points): 1.7 min on 16 vCPUs (AMD EPYC)."]}}